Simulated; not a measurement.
{"reaction": "InMe2(OMe) → InMe2 + OMe", "what": "Loss of OMe from methoxodimethylindium as a radical, in the gas", "ligands": {"Me": "methyl", "OMe": "methoxo"}, "about": "Each species is calculated as one uncharged molecule in vacuum, in its lowest form found, whatever its form in a real solid, liquid or vapour. Molecules are chosen to fill series, and some have never been made.", "series": ["Loss of OMe from MMe2(OMe) as a radical, in the gas", "Loss of X from InMe2X as a radical, in the gas", "Loss of OMe from In(OMe)Z2 as a radical, in the gas", "Loss of OMe from In(OMe)ₙMe₃₋ₙ as a radical, in the gas"], "method": {"program": "The DFT code, in Gaussian basis sets, with all electrons and scalar relativity (X2C).", "structures": "Shapes, conformers and spins were searched with the learned potential OrbMol-v2. The lowest few of each spin were then relaxed in PBE0-D3(BJ), which also gave the harmonic vibrations. That used x2c-TZVPPall on C and H, and the energies' basis on other atoms.", "energies": "Single points on those structures, each with a search for lower electronic states, in x2c-TZVPPall (quadruple zeta from K on) with added diffuse functions, and with no counterpoise correction. Open shells are unrestricted, and so is a singlet where that lowers it. Each species has the spin that is lowest in ωB97M-V, which is the main method. ωB97M(2) is a double hybrid.", "CCSD(T)": "On restricted Hartree–Fock orbitals, in x2c-TZVPPall, plus MP2's change on going to x2c-QZVPPall with added diffuse functions. Hf to Hg instead have cc-pwCVTZ-PP and cc-pwCVQZ-PP, with core potentials. The valence is correlated, with any shells just under it, and the rest is frozen. It isn't extrapolated to a complete basis.", "thermal_terms": "An ideal gas at 1 bar, of rigid rotors with PBE0-D3(BJ)'s unscaled harmonic vibrations. The entropy of modes under about 100 cm⁻¹ is damped by Grimme's formula. Only one conformer counts, so entropies and free energies of floppy molecules are rough. All the methods share these terms, and the spin–orbit shift.", "charges_and_bond_orders": "Intrinsic charges and spin populations come from the DFT code's own form of intrinsic atomic orbitals, and bond orders are Wiberg–Mayer indices in similar orbitals.", "spin_orbit_coupling": "Its shift is that of self-consistent two-component PBE0, in a triple-zeta basis with spin–orbit core potentials on heavy atoms. A light degenerate radical has its first-order lowering instead, and a free F, Cl or Br atom has its hydride's shift plus that lowering (an atom's from the DFT code's built-in PBE atom)."}, "check_against_measurements": "This reaction counts as unchecked, as the check had too few cases like it. On 36 measured main-group bond enthalpies (nearly all to H, halogens or alkyls, and none of them to Ga or In), ωB97M-V is off by a mean of 10 kJ/mol (3.1%), and passes the marks that were set beforehand.", "check_of_the_search": "Of 139 random reactions that were searched again, with 2.5 times the effort and other random starts, 0 of 263 species and 2 of 32 saddles came out over 4 kJ/mol lower. The largest fall in a barrier was 41 kJ/mol (13%). The reaction enthalpies moved by a mean of 0.1 kJ/mol (0.04%). That leaves out 1 whose repeat hadn't ended.", "products_less_reactants": {"enthalpy_at_298_K_kJ_per_mol": {"ωB97M-V": 327.0, "PBE0-D3(BJ)": 309.5, "r²SCAN-D4": 307.3, "ωB97M(2)": 335.3, "CCSD(T)": 337.0}, "agreement": "The 5 values agree on its sign. They span 30 kJ/mol, or 9% of ωB97M-V's.", "its_parts_kJ_per_mol": {"ωB97M-V electronic energy": 343.0, "spin–orbit shift": -1.1, "PBE0-D3(BJ) zero-point energy": -16.9, "heating to 298 K": 2.0}, "PBE0-D3(BJ)_entropy_at_298_K_J_per_mol_K": 165, "ωB97M-V_Gibbs_energy_at_1_bar_kJ_per_mol": {"298 K": 278, "500 K": 243, "700 K": 207}, "D3(BJ)_dispersion's_part_of_PBE0's_value_kJ_per_mol": 5.8}, "the_broken_bond_in_PBE0-D3(BJ)": {"ligand": "OMe", "distances_Å": {"In–O": 2.006}, "bond_order": 0.75, "relaxed_force_constant_N_per_m": 267, "ligand's_intrinsic_charge_e": -0.52, "ligand's_Bader_charge_e": -0.69, "electronic_energy_to_part_the_unrelaxed_fragments_kJ_per_mol": 343, "their_relaxation_afterwards_kJ_per_mol": {"the rest": -14, "the ligand": -5}}, "ceilings_on_the_rate": {"method": "A rough ceiling, as no path was searched: the equilibrium constant, times the rate at which the two products would rejoin if every collision of hard spheres 5 Å across did so, and at most kT/h. A barrier to rejoining, a change of spin or the need to line up makes the real rate lower, perhaps by powers of ten. It's the forward rate alone, in the high-pressure limit, so a small molecule at a reactor's pressure can be far slower, and a surface far faster. The rates aren't checked against measurements, and an error of 10 kJ/mol changes one 8-fold at 300 °C. The methods share their entropies, whose error can be tenfold too, and isn't in the spread.", "200 °C": {"log10_of_the_rate_per_s": {"ωB97M-V": -17.4, "PBE0-D3(BJ)": -15.5, "r²SCAN-D4": -15.2, "ωB97M(2)": -18.3, "CCSD(T)": -18.5}, "spread_across_methods_in_powers_of_ten": 3.3, "in_ωB97M-V": {"set_by": "the products' parting", "ΔH_kJ_per_mol": 326, "log10_of_the_prefactor_of_exp(−ΔH/RT)_per_s": 18.6}}, "300 °C": {"log10_of_the_rate_per_s": {"ωB97M-V": -11.1, "PBE0-D3(BJ)": -9.5, "r²SCAN-D4": -9.3, "ωB97M(2)": -11.9, "CCSD(T)": -12.0}, "spread_across_methods_in_powers_of_ten": 2.7, "in_ωB97M-V": {"set_by": "the products' parting", "ΔH_kJ_per_mol": 325, "log10_of_the_prefactor_of_exp(−ΔH/RT)_per_s": 18.6}}, "400 °C": {"log10_of_the_rate_per_s": {"ωB97M-V": -6.7, "PBE0-D3(BJ)": -5.3, "r²SCAN-D4": -5.1, "ωB97M(2)": -7.3, "CCSD(T)": -7.4}, "spread_across_methods_in_powers_of_ten": 2.3, "in_ωB97M-V": {"set_by": "the products' parting", "ΔH_kJ_per_mol": 325, "log10_of_the_prefactor_of_exp(−ΔH/RT)_per_s": 18.5}}}, "species": [{"species": "InMe2(OMe)", "name": "methoxodimethylindium", "formula": "C3H9InO", "spin": "singlet", "starts_relaxed": {"by the learned potential": 24, "by DFT, until clearly higher": 1}, "in_PBE0-D3(BJ)": {"bonds_to_the_centre": [{"ligand": "Me", "count": 2, "distances_Å": {"In–C": 2.136}, "bond_order": 0.87, "relaxed_force_constant_N_per_m": 201, "ligand's_intrinsic_charge_e": -0.29}, {"ligand": "OMe", "count": 1, "distances_Å": {"In–O": 2.006}, "bond_order": 0.75, "relaxed_force_constant_N_per_m": 267, "ligand's_intrinsic_charge_e": -0.52}], "angles_degrees": {"C–In–C": [140], "C–In–O": [109, 112]}, "centre's_charge_e": {"intrinsic": 1.11, "Bader": 1.39}, "dipole_moment_D": 2.38, "highest_filled_level_eV": -6.92, "orbital_gap_eV": 6.1, "zero_point_energy_kJ_per_mol": 293.6, "entropy_at_298_K_J_per_mol_K": 408, "strongest_harmonic_infrared_bands_[cm⁻¹,km/mol]": [[512, 85], [744, 66], [1130, 200], [2958, 114], [3011, 85]], "atoms_Å": "In 0.000 0.000 0.000; C -0.280 -2.116 -0.066; H 0.348 -2.576 0.697; H -1.317 -2.401 0.099; H 0.045 -2.483 -1.040; C -1.143 1.795 0.261; H -0.806 2.314 1.160; H -0.986 2.456 -0.592; H -2.206 1.579 0.354; C 2.493 1.678 -0.281; O 1.949 0.394 -0.265; H 1.752 2.476 -0.115; H 2.977 1.884 -1.245; H 3.259 1.784 0.498"}}, {"species": "InMe2", "name": "dimethylindium", "formula": "C2H6In", "spin": "doublet", "⟨S²⟩_in_ωB97M-V": 0.754, "starts_relaxed": {"by the learned potential": 16, "by DFT, until clearly higher": 1}, "in_PBE0-D3(BJ)": {"bonds_to_the_centre": [{"ligand": "Me", "count": 2, "distances_Å": {"In–C": 2.196}, "bond_order": 0.87, "relaxed_force_constant_N_per_m": 154, "ligand's_intrinsic_charge_e": -0.31}], "angles_degrees": {"C–In–C": [118]}, "centre's_charge_e": {"intrinsic": 0.63, "Bader": 0.77}, "centre's_intrinsic_spin_population": 0.71, "dipole_moment_D": 0.25, "highest_filled_level_eV": -4.88, "orbital_gap_eV": 2.68, "zero_point_energy_kJ_per_mol": 181.3, "entropy_at_298_K_J_per_mol_K": 340, "strongest_harmonic_infrared_bands_[cm⁻¹,km/mol]": [[467, 48], [718, 47], [3043, 39], [3134, 24], [3164, 14]], "atoms_Å": "In 0.000 0.000 0.000; C 1.225 0.946 -1.559; H 1.843 1.720 -1.097; H 1.878 0.186 -1.992; H 0.613 1.384 -2.345; C 0.968 -0.555 1.892; H 0.259 -0.539 2.718; H 1.372 -1.564 1.794; H 1.788 0.138 2.093"}}, {"species": "OMe", "name": "methoxyl radical", "formula": "CH3O", "smiles": "C[O]", "spin": "doublet", "⟨S²⟩_in_ωB97M-V": 0.754}], "run_times": ["search over shapes, conformers and spins, with the learned potential OrbMol-v2, 3 runs (5 to 14 atoms): 16 to 70 s each on 4 vCPUs (AMD EPYC).", "PBE0-D3(BJ) relaxations and vibrations, in the DFT code, 3 runs (5 to 14 atoms): 26 to 162 s each on 4 vCPUs (AMD EPYC).", "single points in four functionals, with PBE0's charges and bond orders, in the DFT code, 3 runs (5 to 14 atoms): 17 to 96 s each on 4 vCPUs (AMD EPYC).", "PBE0 single points without and with spin–orbit coupling, in the DFT code, 3 runs (5 to 14 atoms): 7 to 22 s each on 4 vCPUs (AMD EPYC).", "CCSD(T) in a triple-zeta basis, and MP2 in a quadruple-zeta one, in the DFT code (14 atoms): 70 s on 16 vCPUs (AMD EPYC).", "CCSD(T) in a triple-zeta basis, and MP2 in a quadruple-zeta one, in the DFT code (9 atoms): 49 s on 8 vCPUs (AMD EPYC).", "CCSD(T) in a triple-zeta basis, and MP2 in a quadruple-zeta one, in the DFT code (5 atoms): 16 s on 4 vCPUs (AMD EPYC).", "PBE0-D3(BJ) single points of the two unrelaxed fragments, in the DFT code (9 atoms): 13 s on 4 vCPUs (AMD EPYC)."]}